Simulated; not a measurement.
{"formula": "Sr2CoMoO6", "space_group": "P2_1/c", "property": "refractive index and optical absorption", "method": {"name": "r²SCAN+U by independent particles, moved to HSE06's gap, without excitons, local fields, phonons or spin–orbit coupling", "program": "dft", "known_error": "We have no test on magnets, and in our tests on 54 other crystals with direct gaps over 1.2 eV, it missed the refractive index measured below the gap by 3% on average."}, "notes": ["In a magnet one shift for all transitions is crude, and those within an ion's own shell, which colour many such crystals, are missing.", "The onsets share the error of HSE06's gap. In our tests on 44 magnetic insulators of 3d metals, HSE06 missed the measured gap, mostly an edge of absorption, by 0.7 eV on average, and was usually too wide.", "The remaining notes are on the crystal's structure and ground state.", "In our tests on oxides, the gap in r²SCAN with a U missed measured ones by 0.5 eV on average, and was about as often too wide as too narrow.", "r²SCAN+U can choose the wrong magnetic order, or give one to a crystal that really has none."], "values": {"refractive_index_at_long_wavelengths": 2.31, "electronic_permittivity": 5.33, "refractive_index_at_589_nm": 2.47, "birefringence_at_long_wavelengths": 0.004, "birefringence_at_589_nm": 0.008, "abbe_number": null, "onset_of_direct_absorption_at_1_per_μm_eV": 2.88, "onset_above_band_gap_eV": 0.28, "onset_of_direct_absorption_at_10_per_μm_eV": 3.06, "direct_absorption_at_589_nm_per_μm": 0, "efficiency_of_an_ideal_solar_cell_0.5_μm_thick_by_direct_absorption_percent": 5.8}, "structure": {"cell": {"a": 5.606, "b": 5.596, "c": 9.7, "beta": 125.42}, "sites": [["Sr", "4e", 0.247, 0.0193, 0.7499], ["Co", "2a", 0, 0, 0], ["Mo", "2d", 0.5, 0, 0.5], ["O", "4e", 0.2125, 0.2175, 0.4742], ["O", "4e", 0.2574, 0.7367, 0.4725], ["O", "4e", 0.3115, 0.007, 0.2604]], "relaxed_in": "r²SCAN+U (U = 2.3 eV on Co and 2.7 eV on Mo)", "starting_structure": "a calculated one from the Alexandria database"}, "ground_state": {"method": "r²SCAN+U", "program": "dft", "energy_above_hull_meV_per_atom": 0, "magnetic_order": "antiferromagnetic"}, "notes_on_the_results": {"notes": ["Every transition is moved up by 0.66 eV, which makes the least direct gap 2.62 eV, as in HSE06. That is also its band gap, to within 0.02 eV.", "The transition across r²SCAN+U's least direct gap is forbidden or nearly so: its Kane energy 2|p|²/m is under 0.01 eV. The first transition at that point whose mean Kane energy is 1 eV or more lies 1.58 eV higher.", "Some polarisation reaches 1 per μm at 2.85 eV, and at 2.95 eV all of them do, a spread of 0.10 eV. The first polarisation lies at 56° from a and the last at 25° from a, 82° apart.", "Up to 10 eV, the mean ε₂, smoothed by 0.1 eV, has peaks of 4.5 at 3.4 eV, 8.1 at 4.9 eV and 4.9 at 9.1 eV.", "The mean index rises by 0.1737 from 656 to 486 nm, for an Abbe number of 8.5, which doesn't count, since the crystal absorbs at or near those wavelengths.", "Sunlight (AM1.5G) offers 5.0 mA/cm² above the band gap of 2.60 eV, of which a film 500 nm thick on a mirror, with no reflection at its front, absorbs 2.8. With only the radiative loss of a perfect absorber with that gap, a film's efficiency would be 5.8%."]}, "run_times": {"this_property": ["HSE06 single point with band energies (40 atoms, 18 k-points, bands at 8 k-points, spin-polarised): 1.9 min on 32 vCPUs (AMD EPYC).", "r²SCAN+U single point with independent-particle optics (40 atoms, 80 k-points, 365 bands, k·p interpolation between the k-points, spin-polarised): 3.8 min on 16 vCPUs (AMD EPYC).", "r²SCAN+U single point with independent-particle optics (40 atoms, 80 k-points, 1 k-point for the optics, 135 empty bands, spin-polarised): 3.0 min on 16 vCPUs (AMD EPYC).", "Together these used 2.8 vCPU-hours."]}}